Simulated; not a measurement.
{"formula": "Sr2TmBiO6", "space_group": "R-3", "property": "refractive index and optical absorption", "method": {"name": "r²SCAN by independent particles, moved to HSE06's gap, without excitons, local fields, phonons or spin–orbit coupling", "program": "our DFT code", "known_error": "We have no test with 4f electrons held in the core, and in our tests on 54 other crystals with direct gaps over 1.2 eV, it missed the refractive index measured below the gap by 3% on average."}, "notes": ["If p, d or f levels of Bi form a band edge, spin–orbit coupling mixes them, which can brighten a weak or forbidden transition, though not one that parity forbids, and can shrink the spread between polarisations. The 4f electrons of Tm are held in the core, so every transition from or to them is missing, and the real crystal can absorb light below these onsets.", "The onsets share the error of HSE06's gap. In our tests on six semiconductors with 4f electrons in the core, HSE06's gap was narrower than the measured one, mostly an edge of absorption, by 0.35 eV on average and by up to 0.6.", "Coordinates of k are in the reciprocal axes of the conventional cell.", "The remaining notes are on the crystal's structure and ground state.", "Tm is calculated as trivalent, with its 4f electrons held in the core, so their moment and levels are left out. Its PAW file is pslibrary's, regenerated with an added f projector that was set by agreement with VASP.", "Tm's empty 4f level may really lie below the conduction band, and narrow the gap.", "The gap in r²SCAN is usually too narrow, unless a real 4f level lies inside it.", "The ground state's values with spin–orbit coupling are our DFT code's without it, plus the changes that VASP finds in r²SCAN, since our DFT code can't add it with our PAW files that hold 4f electrons in the core."], "caution": "The crystal's structure or ground state is in some doubt; see the notes after the results.", "structure": {"cell": {"a": 5.944, "c": 14.335}, "sites": [["Sr", "6c", 0, 0, 0.2538], ["Tm", "3a", 0, 0, 0], ["Bi", "3b", 0, 0, 0.5], ["O", "18f", 0.0112, 0.428, 0.2499]], "relaxed_in": "r²SCAN", "starting_structure": "a calculated one from the Open Quantum Materials Database"}, "values": {"refractive_index_at_long_wavelengths": 1.97, "electronic_permittivity": 3.89, "refractive_index_at_589_nm": 2.02, "refractive_index_at_589_nm_by_polarisation": {"across c": 2.03, "along c": 2.01}, "birefringence_at_long_wavelengths": 0.027, "birefringence_at_589_nm": 0.026, "abbe_number": 26, "onset_of_direct_absorption_at_1_per_μm_eV": 4.2, "onset_above_band_gap_eV": 0.37, "onset_of_direct_absorption_at_10_per_μm_eV": 4.48, "direct_absorption_at_589_nm_per_μm": 0, "efficiency_of_an_ideal_solar_cell_0.5_μm_thick_by_direct_absorption_percent": 0.0}, "ground_state": {"method": "r²SCAN", "program": "our DFT code", "energy_above_hull_meV_per_atom": 13, "magnetic_order_without_4f_moments": "none"}, "notes_on_the_results": {"notes": ["Every transition is moved up by 1.06 eV, which makes the least direct gap 4.04 eV, as in HSE06. The band gap in HSE06 is 3.83 eV, and without phonons nothing is absorbed between the two.", "The transition across r²SCAN's least direct gap, at the zone-boundary point k = (0, 0.5, 1), is forbidden or nearly so: its Kane energy 2|p|²/m is under 0.01 eV. The first transition at that point whose mean Kane energy is 1 eV or more lies 2.91 eV higher.", "Some polarisation reaches 1 per μm at 4.18 eV, and at 4.27 eV all of them do, a spread of 0.09 eV. By axis, it is first reached at 4.27 eV across c and 4.18 eV along c.", "Up to 11 eV, the mean ε₂, smoothed by 0.1 eV, has peaks of 4.4 at 4.9 eV and 6.4 at 8.5 eV.", "The remaining notes are on the crystal's structure and ground state.", "The crystal lies 13 meV per atom above another structure of this formula, one from the Materials Project in space group P2_1/c."]}, "run_times": {"this_property": ["Our DFT code, HSE06 single point with band energies (10 atoms, 4×4×4 k-mesh, bands at 1 k-point): 40 s on 16 vCPUs (Intel Xeon).", "Our DFT code, r²SCAN single point with independent-particle optics (10 atoms, 5×5×5 k-mesh, 88 bands, k·p interpolation between the k-points): 30 s on 4 vCPUs (Intel Xeon).", "Our DFT code, r²SCAN single point with independent-particle optics (10 atoms, 5×5×5 k-mesh, 1 k-point for the optics, 32 empty bands): 8 s on 4 vCPUs (Intel Xeon).", "Together these used 13 vCPU-minutes."]}}